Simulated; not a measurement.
{"formula": "NdNiSi2", "space_group": "Cmcm", "property": "phonon-limited electrical resistivity", "method": {"name": "Harmonic phonons and their coupling to the electrons by linear response in r²SCAN, without spin–orbit coupling, and then the Boltzmann equation, whose result our own script scales to the converged plasma energy", "program": "our DFT code", "known_error": "In our tests it gave 0.35 to 1.6 times the measured resistivities of 37 compounds, and typically 0.85 times, but no crystal in those tests has 4f moments."}, "notes": ["The mesh of phonons stands for a supercell 12 Å wide. The electrons' smearing of 0.4 eV, with which the phonons were calculated, can hide a weak charge-density wave. For the sums over the Fermi surface, the phonons and their coupling were interpolated onto a much denser mesh.", "The resistivity that is given without an axis is the inverse of the conductivity's mean over directions, the mean free path is a mean too, and the plasma energy a root mean square.", "The 4f moments of Nd, which would scatter the carriers too, are left out.", "In our tests on 20 superconductors, λ in r²SCAN was typically 1.5 times the value inferred from experiment.", "The remaining notes are on the crystal's structure and ground state.", "Nd is calculated as trivalent, with its 4f electrons held in the core, so their moment and levels are left out. Its PAW file is pslibrary's, regenerated with an added f projector that was set by agreement with VASP."], "caution": "Some of these results are doubtful; see the notes after them.", "structure": {"cell": {"a": 4.139, "b": 16.405, "c": 4.046}, "sites": [["Nd", "4c", 0, 0.1069, 0.25], ["Ni", "4c", 0, 0.3185, 0.25], ["Si", "4c", 0, 0.459, 0.25], ["Si", "4c", 0, 0.7501, 0.25]], "relaxed_in": "r²SCAN", "starting_structure": "a calculated one from the Materials Project"}, "values": {"resistivity_300K_microohm_cm": 20, "resistivity_by_axis_300K_microohm_cm": {"a": 18, "b": 34, "c": 16}, "resistivity_rise_300K_percent_per_K": 0.39, "resistivity_77K_microohm_cm": 2.4, "resistivity_of_8nm_wire_along_best_of_three_axes_300K_microohm_cm": 30, "current_weighted_mean_free_path_300K_nm": 7.7, "drude_lifetime_300K_fs": 11, "electronic_thermal_conductivity_by_wiedemann_franz_300K_W_per_m_K": 36, "plasma_energy_eV": 4.7, "plasma_energy_by_axis_eV": {"a": 4.9, "b": 3.6, "c": 5.3}, "root_mean_square_fermi_speed_1e6_m_per_s": 0.59, "states_of_both_spins_at_fermi_level_per_eV_per_atom": 0.41, "electron_phonon_coupling_lambda": 0.39, "transport_electron_phonon_coupling": 0.4, "phonon_energy_below_which_half_of_the_transport_coupling_lies_meV": 20, "phonon_energy_below_which_half_of_the_resistivity_at_77K_lies_meV": 15}, "ground_state": {"method": "r²SCAN", "program": "our DFT code", "energy_above_hull_meV_per_atom": 0, "magnetic_order_without_4f_moments": "none"}, "notes_on_the_results": {"notes": ["In μΩ cm, the resistivity is 1207 times the transport coupling, λ_tr, over the square of the plasma energy in eV, times 0.92 for how fully 300 K excites the phonons, and times 0.99 for the rest: the current favours the states that scatter least, and the bands change within kT of the Fermi level. The rise with temperature and the value at 77 K are by Ziman's formula, which at 77 K lay 10 to 80% above the full Boltzmann equation in our tests.", "The wire is a square one along c, the best of three directions at right angles, whose walls scatter every electron diffusely. Wires in other directions may differ: in our two tests on cubic metals, they gave up to 7% more in NiAl, and about twice as much in ReO₃.", "The mean free path isn't scaled to the converged plasma energy, and its convergence with the mesh for the Fermi surface wasn't checked. With an eighth of the points on the mesh for the Fermi surface, the resistivity comes out 1% lower, and the wire's differs by 1%. The full mesh's density of states is within 3% of the converged one. The phonons' own mesh wasn't refined. The phonons were calculated directly at none of the wavevectors that would double the primitive cell, so an instability there could be missed."]}, "run_times": {"this_property": ["Our DFT code, r²SCAN single point, 2 runs (8 atoms): 7 s (64 k-points) and 13 s (630 k-points) on 4 vCPUs (Intel Xeon 6975P-C).", "Our DFT code, r²SCAN relaxation (8 atoms, 270 k-points, 3 steps): 27 s on 4 vCPUs (Intel Xeon Platinum 8259CL).", "Our DFT code, r²SCAN DFPT electron–phonon coupling with its ground state, Boltzmann resistivity and Eliashberg equations (8 atoms, 405 k-points, 15-point q-mesh, 7,680-point fine k- and q-mesh): 21 min on 60 vCPUs (Intel Xeon).", "Together these used 21 vCPU-hours."]}}